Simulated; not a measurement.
{"formula": "BaNiP", "space_group": "P2_1/c", "property": "electric field gradients and quadrupole couplings", "method": {"name": "r²SCAN", "program": "our DFT code", "known_error": "In our tests on 74 crystals, 83 quadrupole couplings of various elements lay typically 10% from the measured ones, and within 25% four times in five, though small ones can be far off."}, "notes": ["The gradients are for atoms at rest. Vzz is the tensor's principal value of largest size. A coupling is the size of eQVzz/h, for the isotope's tabulated quadrupole moment Q (Stone, IAEA, INDC(NDS)-0833, 2021).", "The gradient at Ni is less sure than the known error says. In our repeats of gradients over 0.3 × 10²¹ V/m² that passed our other checks, our DFT code's and VASP's sizes differed by over a quarter at 17 of 48 sites of Ni and 12 of 44 of Ir, against 4% of all others."], "caution": "Some of these results are doubtful; see the notes after them.", "structure": {"cell": {"a": 6.146, "b": 7.39, "c": 7.407, "beta": 126.71}, "sites": [["Ba", "4e", 0.1226, 0.0058, 0.3127], ["Ni", "4e", 0.499, 0.1186, 0.1167], ["P", "4e", 0.4846, 0.6738, 0.6675]], "relaxed_in": "r²SCAN", "starting_structure": "a calculated one from the Open Quantum Materials Database"}, "values": {"sites": {"Ba": {"Vzz_1e21_V_per_m2": -4.51, "asymmetry": 0.69, "Vzz_axis": "at 65° to its shortest bond (to P)", "isotope": "137Ba", "quadrupole_coupling_size_MHz": 25.7, "highest_NQR_line_MHz": 13.8}, "Ni": {"Vzz_1e21_V_per_m2": -3.47, "asymmetry": 0.27, "isotope": "61Ni", "quadrupole_coupling_size_MHz": 13.6, "highest_NQR_line_MHz": 6.87}, "P": {"Vzz_1e21_V_per_m2": 2.46, "asymmetry": 0.64}}}, "ground_state": {"method": "r²SCAN", "program": "our DFT code", "energy_above_hull_meV_per_atom": 0, "magnetic_order": "none"}, "notes_on_the_results": {"notes": ["At Ni and P, a coarser mesh of k-points may change the gradient by up to a quarter, or by 0.04 × 10²¹ V/m² where it is small.", "The remaining notes are on the crystal's structure and ground state.", "The ground state's bands, in r²SCAN, touch or overlap only slightly, and that functional can close a real gap."]}, "run_times": {"this_property": ["Our DFT code, r²SCAN single point with electric field gradients, 2 runs (12 atoms): 11 s (350 k-points) and 24 s (756 k-points) on 16 vCPUs (AMD EPYC)."]}}